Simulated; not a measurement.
{"formula": "CsLiBeH4", "space_group": "P2_1/m", "property": "relaxed structure and formation energy", "method": {"name": "r²SCAN", "program": "dft", "known_error": "On compounds other than oxides and halides in our tests, it missed measured formation enthalpies by 0.06 eV per atom and volumes by 1.6% on average. Its competing phases and elements may have used any of our builds. Put on one zero, their energies agreed within 0.13 meV per atom in nine of ten, but about one magnetic run in fifty ended in another state."}, "notes": ["A learned potential took the relaxation's first steps, and DFT finished it. No distortion of lower symmetry was looked for, except any that an order of spins or orbitals brings, so the crystal may be unstable against one.", "The hull is built from a list of measured and predicted phases of these elements, in the same method. Most of those were relaxed by a learned potential and then loosely by DFT, which in a few left the potential's cell as it was.", "The formation energy leaves out zero-point energy, which matters with so much hydrogen.", "A label such as H1 counts that element's sites, in the structure's order.", "The formation energy is relative to bcc Cs, bcc Li, hcp Be and H₂ molecules.", "Our list of phases has no other structure of this formula, so none was compared.", "The gap in r²SCAN is typically 20 to 30% too narrow, by our tests."], "structure": {"cell": {"a": 4.71, "b": 5.005, "c": 9.115, "beta": 92.16}, "sites": [["Cs", "2e", 0.2166, 0.25, 0.3185], ["Li", "2e", 0.6557, 0.25, 0.9827], ["Be", "2e", 0.2215, 0.25, 0.8151], ["H", "2e", 0.2418, 0.25, 0.6564], ["H", "2e", 0.929, 0.25, 0.8507], ["H", "4f", 0.3665, 0.0205, 0.8767]], "relaxed_in": "r²SCAN", "before_relaxation": {"source": "a calculated one from the Alexandria database", "space_group": "P2_1/m", "cell": {"a": 4.731, "b": 4.992, "c": 9.084, "beta": 92.99}, "sites": [["Cs", "2e", 0.2186, 0.25, 0.3191], ["Li", "2e", 0.6567, 0.25, 0.9832], ["Be", "2e", 0.221, 0.25, 0.8135], ["H", "2e", 0.231, 0.25, 0.6538], ["H", "2e", 0.9317, 0.25, 0.8527], ["H", "4f", 0.3692, 0.0191, 0.8742]]}}, "values": {"formation_energy_eV_per_atom": -0.366, "energy_above_hull_meV_per_atom": 3, "cohesive_energy_eV_per_atom": 2.57, "band_gap_eV": 4.62, "gap_is_direct": false, "least_direct_gap_eV": 4.84, "density_g_per_cm3": 2.36, "volume_Å3_per_atom": 15.34, "magnetic_order": "none", "dimensions_of_bonding": 3, "is_polar": false, "nearest_neighbours_Å": {"Be–H": 1.43, "Li–H": 1.8, "Cs–H": 3.0}, "neighbours": {"Cs": "11 H at 3.00 to 3.57 Å and 2 Be at 3.44 Å (Be–Cs–Be 93°)", "Li": "5 H (1 at 1.80, 2 at 1.87 and 2 at 2.00 Å) [distorted LiH₅ square pyramid]", "Be": "4 H (1 at 1.43, 2 at 1.44 and 1 at 1.45 Å) [BeH₄ tetrahedron]", "H1": "1 Be at 1.45 Å and 5 Cs (1 at 3.08, 2 at 3.32 and 2 at 3.57 Å)", "H2": "1 Be at 1.43 Å, 1 Li at 1.80 Å and 2 Cs at 3.00 Å", "H3": "1 Be at 1.44 Å, 2 Li at 1.87 and 2.00 Å and 1 Cs at 3.02 Å"}, "shortest_distances_of_other_pairs_Å": {"Li–Be": 2.51, "Li–Li": 2.92, "Cs–Li": 3.76}, "lowest_mixture_of_other_formulas": [{"formula": "Cs2BeH4", "space_group": "Pnma", "share_of_atoms": 0.5, "formation_energy_eV_per_atom": -0.38, "structure_is_by_analogy": true}, {"formula": "Li2BeH4", "space_group": "P2_1/c", "share_of_atoms": 0.5, "formation_energy_eV_per_atom": -0.357, "structure_is_from": "the Materials Project"}], "energy_above_that_mixture_meV_per_atom": 3}, "notes_on_the_results": {"notes": ["Through its 5 H, Li shares edges with 2 Li and 1 Be, and corners with 3 Be. Through its 4 H, Be shares an edge with 1 Li, and corners with 3 Li. That count leaves out Cs.", "No moments survive from a start with parallel spins.", "The band gap is indirect, from the zone-boundary point k = (0, 0, 0.5) to the zone-boundary point k = (0.5, 0, −0.5). The least direct gap lies at the zone-boundary point k = (0.5, 0, −0.5). Here k is in the reciprocal axes of the conventional cell."]}, "run_times": {"relaxation_and_ground_state": ["The learned potential PET-MAD, first guess at the structure, which DFT may not use (14 atoms): 16 s on 4 vCPUs (Intel Xeon).", "r²SCAN single point, 2 runs (14 atoms): 9 s (180 k-points) and 12 s (48 k-points, spin-polarised) on 4 vCPUs.", "r²SCAN relaxation (14 atoms, 48 k-points, 6 steps): 4 s on 16 vCPUs (AMD EPYC).", "r²SCAN single point with band energies (14 atoms, 48 k-points, bands at 111 k-points): 5 s on 16 vCPUs (Intel Xeon).", "r²SCAN single point with band energies, 2 runs (14 atoms, 48 k-points): 4 s (bands at 17 k-points) and 8 s (bands at 44 k-points) on 4 vCPUs (AMD EPYC).", "Together these used 5.7 vCPU-minutes."]}}